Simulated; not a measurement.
{"formula": "Y5RuAu2", "space_group": "Pbam", "property": "orbital make-up of the electronic states", "method": {"name": "r²SCAN, with Löwdin's projections of the states", "program": "our DFT code", "known_error": "In our tests on 61 crystals, our DFT code and VASP agreed within 0.05 eV on a centre and 1 point on a share nine times in ten, but another choice of orbitals often changes a share by 10 to 60% of itself, and typically moves a centre by 0.1 eV, or by 0.3 for an early metal's d and 0.7 for a metal's p."}, "notes": ["Our DFT code projects the states on free atoms' orbitals, made orthogonal by Löwdin's method, and our own script averages over energy, so counts and shares are approximate.", "A shell's centre is the mean energy of the middle 80% of its filled states, over all its element's atoms, and its marks are the means around their 10% and 90% points. Its count includes its share of the bonds, so a formally empty shell has one too.", "Energies are from the Fermi level, and states are counted down to −12 eV, or −17 for Y 4d. A shell may have gaps between its marks, so its centre is a mean and needn't be a level. Weight in a distant band can pull a mark far out, and the centre too.", "Densities of states are of both spins, and are converged to about 5%, except beside narrow peaks and in dips. Those at the Fermi level are averaged over about 0.1 eV, so beside a steep edge they take in its tail.", "The rest of the states lies in shells that aren't named, such as most elements' outer s, or in no orbital, as between the atoms. Most metals' empty p shells aren't projected on, so their neighbours' counts and shares take in part of that weight.", "The d shell of Y is wide enough to take in part of the neighbours' states, so its weight in the filled states and at the Fermi level can be too high.", "These states are calculated without spin–orbit coupling, which would split Au 5d."], "structure": {"cell": {"a": 7.374, "b": 11.691, "c": 4.664}, "sites": [["Y", "2a", 0, 0, 0], ["Y", "4g", 0.1533, 0.2971, 0], ["Y", "4h", 0.1798, 0.5853, 0.5], ["Ru", "2c", 0, 0.5, 0], ["Au", "4h", 0.0656, 0.8373, 0.5]], "relaxed_in": "r²SCAN", "starting_structure": "a calculated one from the Alexandria database"}, "values": {"filled_shells": {"Y 4d": {"electrons_per_atom": 2.0, "centre_eV": -1.8, "lower_mark_eV": -4.9, "upper_mark_eV": -0.2}, "Ru 4d": {"electrons_per_atom": 7.6, "centre_eV": -2.02, "lower_mark_eV": -2.4, "upper_mark_eV": -1.3}, "Au 5d": {"electrons_per_atom": 9.6, "centre_eV": -5.03, "lower_mark_eV": -5.3, "upper_mark_eV": -4.7}}, "states_at_the_fermi_level_per_eV_per_atom": 0.72, "mean_states_per_eV_per_atom_in_ranges_from_the_fermi_level": {"−1.5 to 0 eV": 0.68, "−0.3 to 0 eV": 0.83, "0 to 0.3 eV": 0.81, "0 to 1.5 eV": 0.88}, "shares_at_the_fermi_level_percent": {"Y 4d": 70, "Ru 4d": 3, "Au 5d": 2, "the rest": 24}, "states_at_the_fermi_level_per_eV_per_atom_of_its_element": {"Y 4d": 0.81, "Ru 4d": 0.19, "Au 5d": 0.062}}, "ground_state": {"method": "r²SCAN", "program": "our DFT code", "energy_above_hull_meV_per_atom": 10, "magnetic_order": "none"}, "notes_on_the_results": {"notes": ["Within 1.5 eV of the Fermi level the density of states, per eV and atom and averaged over about 0.1 eV, is highest (1.28) at +1.05 eV. It stays above half of that from −0.58 to +1.38 eV. Within 1.5 eV of the Fermi level it is lowest (0.36) at −0.90 eV."]}, "run_times": {"this_property": ["Our DFT code, r²SCAN single point with density of states (16 atoms, 120 k-points, 756-point k-mesh for the density of states): 54 s on 16 vCPUs (AMD EPYC)."]}}